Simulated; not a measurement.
{"formula": "Mg2CuGa", "space_group": "P2_1/m", "property": "orbital make-up of the electronic states", "method": {"name": "r²SCAN, with Löwdin's projections of the states", "program": "our DFT code", "known_error": "In our tests on 61 crystals, our DFT code and VASP agreed within 0.05 eV on a centre and 1 point on a share nine times in ten, but another choice of orbitals often changes a share by 10 to 60% of itself, and typically moves a centre by 0.1 eV, or by 0.3 for an early metal's d and 0.7 for a metal's p."}, "notes": ["Our DFT code projects the states on free atoms' orbitals, made orthogonal by Löwdin's method, and our own script averages over energy, so counts and shares are approximate.", "A shell's centre is the mean energy of the middle 80% of its filled states, over all its element's atoms, and its marks are the means around their 10% and 90% points. Its count includes its share of the bonds, so a formally empty shell has one too.", "Energies are from the Fermi level, and states are counted down to −12 eV, or −17 for Ga 4s and Ga 4p. A shell may have gaps between its marks, so its centre is a mean and needn't be a level. Weight in a distant band can pull a mark far out, and the centre too.", "Densities of states are of both spins, and are converged to about 5%, except beside narrow peaks and in dips. Those at the Fermi level are averaged over about 0.1 eV, so beside a steep edge they take in its tail."], "caution": "Some of these results are doubtful; see the notes after them.", "values": {"filled_shells": {"Cu 3d": {"electrons_per_atom": 9.8, "centre_eV": -3.49, "lower_mark_eV": -4.1, "upper_mark_eV": -2.8}, "Ga 4s": {"electrons_per_atom": 1.6, "centre_eV": -6.55, "lower_mark_eV": -9.0, "upper_mark_eV": -2.0}, "Ga 4p": {"electrons_per_atom": 3.4, "centre_eV": -2.85, "lower_mark_eV": -5.7, "upper_mark_eV": -0.6}}, "states_at_the_fermi_level_per_eV_per_atom": 0.3, "mean_states_per_eV_per_atom_in_ranges_from_the_fermi_level": {"−1.5 to 0 eV": 0.32, "−0.3 to 0 eV": 0.3, "0 to 0.3 eV": 0.31, "0 to 1.5 eV": 0.28}, "shares_at_the_fermi_level_percent": {"Ga 4p": 43, "Cu 3d": 6, "Ga 4s": 5, "the rest": 46}, "states_at_the_fermi_level_per_eV_per_atom_of_its_element": {"Cu 3d": 0.065, "Ga 4s": 0.056, "Ga 4p": 0.51}}, "structure": {"cell": {"a": 5.375, "b": 4.232, "c": 6.406, "beta": 108.75}, "sites": [["Mg", "2e", 0.1387, 0.25, 0.411], ["Mg", "2e", 0.2251, 0.25, 0.9259], ["Cu", "2e", 0.6124, 0.25, 0.3279], ["Ga", "2e", 0.6445, 0.25, 0.7504]], "relaxed_in": "r²SCAN", "starting_structure": "a calculated one from the Alexandria database"}, "ground_state": {"method": "r²SCAN", "program": "our DFT code", "energy_above_hull_meV_per_atom": 45, "magnetic_order": "none"}, "notes_on_the_results": {"notes": ["Within 1.5 eV of the Fermi level the density of states, per eV and atom and averaged over about 0.1 eV, is highest (0.35) at −0.55 eV. Within 1.5 eV of the Fermi level it is lowest (0.24) at +0.70 eV.", "The rest of the states lies in shells that aren't named, such as most elements' outer s, or in no orbital, as between the atoms. At the Fermi level it is so large that the named shells are a poor description. Most metals' empty p shells aren't projected on, so their neighbours' counts and shares take in part of that weight."]}, "run_times": {"this_property": ["Our DFT code, r²SCAN single point with density of states (8 atoms, 378 k-points, 2,288-point k-mesh for the density of states): 32 s on 16 vCPUs (AMD EPYC)."]}}